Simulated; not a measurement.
{"formula": "WB", "space_group": "I4_1/amd", "property": "the elastic constants, and the bulk, shear and Young's moduli, in a hybrid", "method": {"name": "small strains in a hybrid, starting from the crystal as relaxed in r²SCAN0", "program": "dft", "run_in": "r²SCAN0", "as_run": ["The DFT code strained the relaxed crystal in r²SCAN0. Its stresses are corrected for a coarse k-mesh by runs of r²SCAN. r²SCAN has next to no gap there, so a second coarse mesh checks that correction. With unscreened exchange a metal's shear constants may be further off."], "in_general": "The crystal is strained slightly along each independent direction, in the hybrid that relaxed it and its own magnetic order. Each cell's atoms are relaxed on a coarse k-mesh, and r²SCAN's change of stress on a fine one corrects for that, except in a magnetic or correlated insulator, or where a strain nearly closes r²SCAN's gap. The moduli are Hill's means at 0 K. The DFT code relaxes the crystal and each strained cell's atoms, and gives the stresses. Our own scripts combine them and fit the constants.", "caveats": ["Those differ slightly, which adds to the error of any difference between the runs, and can by itself fail a check."]}, "notes": ["The DFT code strained the relaxed crystal in r²SCAN0. Its stresses are corrected for a coarse k-mesh by runs of r²SCAN. r²SCAN has next to no gap there, so a second coarse mesh checks that correction. With unscreened exchange a metal's shear constants may be further off."], "values": {"bulk_modulus_in_GPa": 386, "shear_modulus_in_GPa": 248, "Young's_modulus_in_GPa": 614}, "structure": {"origin_choice": 2, "cell": {"a": 3.113, "c": 16.826}, "sites": [["W", "8e", 0, 0.25, 0.0718], ["B", "8e", 0, 0.25, 0.2185]], "relaxed_in": "r²SCAN0", "starting_structure": "a measured one from the Crystallography Open Database"}, "notes_on_the_results": {"notes": ["Elastic constants in GPa (atoms relaxed under strains of about 2%, x along a and y in the plane of a and b): C₁₁ = 655, C₁₂ = 254, C₁₃ = 241, C₃₃ = 690, C₄₄ = 268, C₆₆ = 297.", "A polycrystal, by Hill's mean: bulk modulus 386 GPa, shear modulus 248 GPa, Young's modulus 614 GPa, Poisson's ratio 0.23.", "With 243 k-points on the coarse mesh in place of 144, the bulk and shear moduli are 385 and 247 GPa, and single strains' stiffnesses move by up to 6%.", "Held at r²SCAN0's lattice and not its own, and with its atoms relaxed, r²SCAN gives a bulk modulus of 384 GPa and a shear modulus of 232 GPa."], "on_the_method": {"caveats": ["With 243 k-points on the coarse mesh in place of 144, the bulk and shear moduli are 385 and 247 GPa, and single strains' stiffnesses move by up to 6%."]}}, "run_times": {"this_calculation": ["r²SCAN relaxation in a fixed cell for the elastic constants, 5 runs (8 atoms, 22×22×22 k-mesh): from 61 s (4 steps) to 2.9 min (5 steps) on 16 vCPUs (AMD EPYC), summing to 8.7 min.", "r²SCAN0 relaxation in a fixed cell for the elastic constants, 4 runs (8 atoms, 144 k-points): from 3.0 min (4 steps) to 80 min (5 steps) on 16 vCPUs (AMD EPYC), summing to 3.3 h.", "r²SCAN single point for the elastic constants, 8 runs (8 atoms): from 10 s (144 k-points) to 13 s (243 k-points) on 4 vCPUs (Intel Xeon), summing to 96 s.", "r²SCAN single point for the elastic constants, 4 runs (8 atoms, 22×22×22 k-mesh): 25 to 31 s each on 16 vCPUs, summing to 1.9 min.", "r²SCAN0 single point for the elastic constants, 4 runs (8 atoms, 243 k-points): 28 to 53 s each on 16 vCPUs, summing to 2.8 min.", "Together these used 57 vCPU-hours."]}}